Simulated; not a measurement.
{"formula": "CaAl2Se4", "space_group": "Cccm", "property": "large polarons", "method": {"name": "r²SCAN+rVV10, by Fröhlich's model and Feynman's solution of it, from the band masses, the Born charges and the vibrations at Γ, with the response to a field in r²SCAN", "program": "dft", "known_error": "In our tests on six simple semiconductors and halides, the electrons' coupling lay within 20% of the value that follows from measurements in five (listed by Devreese, arXiv:cond-mat/0004497) and was half of it in CuCl (whose measured phonon we took from memory), and holes, edges of d or f bands and compounds of Pb, Bi or Po weren't tested."}, "notes": ["Spin–orbit coupling is left out. Where an edge is made of the levels of Se, other than s levels, it can change that carrier's mass severalfold, and the other values change with the mass.", "Masses are in electron masses, at the polar phonons' energy from each band edge, and α is the Fröhlich coupling. The model leaves out short-range forces, which can trap a carrier whatever its α.", "Here k is in the reciprocal vectors of the cell that is given.", "The remaining notes are on the crystal's structure and ground state.", "The gap in r²SCAN+rVV10 is typically 20 to 30% too narrow, by our tests."], "caution": "The crystal's structure or ground state is in some doubt; see the notes after the results.", "values": {"electron_frohlich_coupling": 1.48, "electron_polaron_binding_meV": 45, "electron_polaron_mass_m_e": 0.63, "hole_frohlich_coupling": null, "hole_polaron_binding_meV": null, "hole_polaron_mass_m_e": null, "mean_longitudinal_polar_phonon_meV": 30}, "structure": {"cell": {"a": 6.209, "b": 10.594, "c": 10.605}, "sites": [["Ca", "4a", 0, 0, 0.25], ["Al", "8l", 0.0013, 0.2613, 0], ["Se", "8k", 0.25, 0.25, 0.1724], ["Se", "8l", 0.2327, 0.9215, 0]], "relaxed_in": "r²SCAN+rVV10", "starting_structure": "a calculated one from the Materials Project"}, "ground_state": {"method": "r²SCAN+rVV10", "program": "dft", "energy_above_hull_meV_per_atom": 6, "magnetic_order": "none"}, "notes_on_the_results": {"notes": ["ε∞ is 5.38 and ε₀ is 10.5, and 1/ε∞ − 1/ε₀, as a mean over directions, is 0.0910. The longitudinal polar modes that screen most lie between 17 and 51 meV.", "Electrons, at a point near k = (0.52, 0, 0): the conductivity mass is 0.45, and α uses ⟨√m⟩² = 0.54. Summed over the polar modes, α is 1.48, and with a mean phonon of 30 meV the length √(ħ/2mω) is 15.3 Å. The polaron is bound by 45.5 meV, and its mass is 0.63. With the band's anisotropy, the coupling is taken to add to the polaron's mass as α = 1.78 would in a round band. By direction and band, the masses run from about 0.22 to 1.3 or more, so one mass stands for them only roughly. Another valley at the zone-boundary point k = (0, 1, 0), 0.06 eV further from the gap, is left out.", "Holes, at the zone-boundary point k = (0, 0, 0.5): the conductivity mass is 0.66, and α uses ⟨√m⟩² = 0.74, over 2 bands. Summed over the polar modes, α is 1.70, and with a mean phonon of 30 meV the length √(ħ/2mω) is 13.0 Å. The polaron is bound by 52.8 meV, and its mass is 0.98. With the band's anisotropy, the coupling is taken to add to the polaron's mass as α = 2.07 would in a round band. The bands' mixing, which is left out, would make the polaron heavier. By direction and band, the masses run from about 0.30 to 1.7 or more, so one mass stands for them only roughly. None of these numbers for the holes counts as a value, since in r²SCAN+rVV10 another valley at a point near k = (0, 0.52, 0), or a flat stretch of the band, lies within 0.05 eV of their edge, and the model leaves that out.", "The remaining notes are on the crystal's structure and ground state.", "The crystal lies 6 meV per atom above another structure of this formula, one from OQMD in space group Fddd."]}, "run_times": {"this_property": ["r²SCAN+rVV10 finite-difference Γ-point phonons with their ground state (14 atoms, 32 k-points): 2.2 min on 4 vCPUs (Intel Xeon 6975P-C).", "r²SCAN DFPT permittivity and Born charges with their ground state (14 atoms, 32 k-points, further k-points of its own for the field's response): 71 s on 4 vCPUs (Intel Xeon Platinum 8259CL).", "r²SCAN+rVV10 single point with band energies, 2 runs (14 atoms, 32 k-points): 10 s (bands at 56 k-points) and 16 s (bands at 98 k-points) on 16 vCPUs (AMD EPYC).", "r²SCAN+rVV10 single point with band energies, 6 runs (14 atoms, 32 k-points): from 6 s (bands at 1 k-point) to 16 s (bands at 10 k-points) on 4 vCPUs (AMD EPYC), summing to 77 s.", "Together these used 26 vCPU-minutes."]}}